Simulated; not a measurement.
{"formula": "ThAg5", "space_group": "F-43m", "property": "relaxed structure and formation energy", "method": {"name": "r²SCAN", "program": "our DFT code", "known_error": "On alloys and other crystals with few anions or none in our tests, it missed measured formation enthalpies by 0.05 eV per atom and volumes by 1.5% on average. Its competing phases and elements may have used any of our builds. Put on one zero, their energies agreed within 0.13 meV per atom in nine of ten, but about one magnetic run in fifty ended in another state."}, "notes": ["A learned potential took the relaxation's first steps, and DFT finished it. No distortion of lower symmetry was looked for, except any that an order of spins or orbitals brings, so the crystal may be unstable against one.", "The values with spin–orbit coupling rest on a further run, with no atom moved. All the others leave it out. In our tests on ThN and ThTe, the coupling raised the formation energy by 0.01 eV per atom in our DFT code, but by 0.06 and 0.03 in VASP.", "The hull is built from a list of measured and predicted phases of these elements, in the same method. Most of those were relaxed by a learned potential and then loosely by DFT, which in a few left the potential's cell as it was.", "In our tests the cohesive energies of 22 transition metals missed by 0.4 eV per atom on average, and a compound carries its elements' errors in proportion.", "In our tests the cohesive energies of Th to Cm missed by up to 1 eV per atom.", "The states at the Fermi level are averaged over about 0.1 eV.", "A label such as Ag1 counts that element's sites, in the structure's order.", "The formation energy is relative to fcc Th and fcc Ag.", "Our list of phases has no other structure of this formula, so none was compared.", "Thorium has no stable isotope, so this crystal is radioactive."], "values": {"formation_energy_eV_per_atom": -0.086, "energy_above_hull_meV_per_atom": 20, "cohesive_energy_eV_per_atom": 3.47, "band_gap_eV": 0.0, "states_at_fermi_level_per_eV_per_atom": 0.62, "unenhanced_sommerfeld_coefficient_mJ_per_K2_per_mol_of_atoms": 1.46, "density_g_per_cm3": 10.67, "volume_Å3_per_atom": 20.01, "magnetic_order": "none", "formation_energy_with_spin_orbit_eV_per_atom": -0.091, "band_gap_with_spin_orbit_eV": 0.0, "states_at_fermi_level_with_spin_orbit_per_eV_per_atom": 0.63, "dimensions_of_bonding": 3, "is_polar": false, "nearest_neighbours_Å": {"Ag–Ag": 2.75, "Th–Ag": 3.25}, "neighbours": {"Th": "16 Ag (12 at 3.25 and 4 at 3.39 Å)", "Ag1": "12 Ag at 3.24 Å and 4 Th at 3.39 Å", "Ag2": "9 Ag (3 at 2.75, 3 at 2.79 and 3 at 3.24 Å) and 3 Th at 3.25 Å [icosahedron]"}, "lowest_mixture_of_other_formulas": [{"formula": "Th14Ag51", "space_group": "P-6", "share_of_atoms": 0.774, "formation_energy_eV_per_atom": -0.136, "structure_is_from": "the Materials Project"}, {"formula": "Ag", "share_of_atoms": 0.226}], "energy_above_that_mixture_meV_per_atom": 20}, "structure": {"cell": {"a": 7.831}, "sites": [["Th", "4a", 0, 0, 0], ["Ag", "4c", 0.25, 0.25, 0.25], ["Ag", "16e", 0.624, 0.624, 0.624]], "relaxed_in": "r²SCAN", "before_relaxation": {"source": "a calculated one from the Alexandria database", "space_group": "F-43m", "cell": {"a": 7.893}, "sites": [["Th", "4a", 0, 0, 0], ["Ag", "4c", 0.25, 0.25, 0.25], ["Ag", "16e", 0.6242, 0.6242, 0.6242]]}}, "notes_on_the_results": {"notes": ["The relaxed crystal is itself among the listed phases, one from Alexandria.", "No lower state came from starting with parallel or opposed spins."]}, "run_times": {"relaxation_and_ground_state": ["The learned potential PET-MAD, first guess at the structure, which DFT may not use (6 atoms): 13 s on 4 vCPUs (AMD EPYC).", "Our DFT code, r²SCAN single point, 9 runs: from 7 s (6 atoms, 7×7×7 k-mesh, light settings) to 48 s (12 atoms, 216 k-points, spin-polarised, light settings) on 4 vCPUs (Intel Xeon), summing to 2.1 min.", "Our DFT code, r²SCAN single point (12 atoms, 256 k-points, spin-polarised, light settings): 14 s on 16 vCPUs (Intel Xeon).", "Our DFT code, r²SCAN relaxation (6 atoms, 7×7×7 k-mesh, 4 steps): 13 s on 4 vCPUs (Intel Xeon).", "Our DFT code, r²SCAN single point with band energies (6 atoms, 7×7×7 k-mesh, bands at 72 k-points): 11 s on 4 vCPUs (Intel Xeon).", "Our DFT code, r²SCAN single point with density of states (6 atoms, 6×6×6 k-mesh, 12×12×12 k-mesh for the density of states): 17 s on 4 vCPUs (Intel Xeon).", "Our DFT code, r²SCAN+SOC single point with density of states (6 atoms, 6×6×6 k-mesh, 12×12×12 k-mesh for the density of states): 11 s on 16 vCPUs (AMD EPYC).", "Together these used 19 vCPU-minutes."]}}